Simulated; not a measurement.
{"material": "amorphous SiO₂/largely crystalline HfO₂ with an oxide layer of 75% Ba and 25% Y", "family": "dipole layers between amorphous silica and largely crystalline hafnia", "design": {"dopant": "Ba", "codopant": "Y", "share": 25}, "added_cations_1e14_per_cm2": {"Ba": 5.44, "Y": 1.81}, "method": "Learned potentials made this structure. NEP89 quenched the two films, and PET-MAD relaxed them, and then, with every mass set to 25 u, melted the middle of the stack at 5000 K, held it at 3200 K for 4.5 ps, cooled it to 1400 K in 9 ps and then to 100 K, and relaxed it. r²SCAN at 500 eV (PAW, Γ point, dipole correction) then relaxed it for up to 12 steps, towards 0.12 eV/Å. Atoms tagged 0 stayed where the potentials put them, and those tagged 2 moved as one body. The undoped stacks' and crystalline oxides' values were calculated beforehand in the DFT code, with the same PAW files. A threshold shift is the vacuum step of a blank, which is the same stack with a layer of HfO₂, less this stack's.", "check_against_measurements": "This method missed its check: for six elements, differences between mean shifts were 0.32 V off, where 0.25 was allowed and predicting no change gives 0.44. That supports a large change's direction, and not its size. The other quantities are unchecked. No measured shift was compared for Ba. Measured with Y alone, in other stacks: −0.14 V for 0.1 nm of its oxide, and −0.22 V for 0.7 nm (Zheng et al., IEEE Transactions on Electron Devices, 2022).", "limits": "There is no silicon channel, gate metal or fixed charge, and the layer was put at the interface by hand. The potentials have no explicit long-range electrostatics. PET-MAD's energies favour large dipoles more than r²SCAN's do, so it probably exaggerates differences between layers. The slab's free faces can set its gap. The melt's height is fixed by an assumed volume for each oxide, which the added thickness mostly repeats.", "note": "This is one small glass. Its step scatters from glass to glass by 0.6 to 1.2 V, depending on the layer, so only the mean of many is a prediction. A state's shares are as the DFT code divides it among the atoms, and another division would give other shares.", "zero_of_the_shifts": "The blank only adds HfO₂ to HfO₂, which should shift nothing, yet its vacuum step lies 0.26 ± 0.05 V from that of the stack with no layer, for an unknown cause. So the zero of these shifts is unsure by about that much, and those from the blank were mostly more negative than the measured ones.", "threshold_shift_of_all_cells_V": {"mean": -1.22, "standard_error": 0.086, "cells": 128, "mean_from_the_stack_with_no_layer": -0.955}, "r2SCAN": {"vacuum_step_hafnia_less_silica_eV": -0.764, "slab_gap_eV": 4.184, "highest_filled_state_shares": {"Si": 0.03, "O": 0.94, "Hf": 0.0, "Ba": 0.02, "Y": 0.0}, "lowest_empty_state_shares": {"Si": 0.0, "O": 0.39, "Hf": 0.61, "Ba": 0.0, "Y": 0.0}, "threshold_shift_V": -0.484, "largest_force_left_eV_per_angstrom": 0.068, "dopants": {"Ba": {"effective_coordination_number": 6.34, "oxygen_bond_angstrom": 2.76, "share_of_its_oxygens_on_Si": 0.77, "share_of_its_oxygens_on_Hf": 0.39}, "Y": {"effective_coordination_number": 4.91, "oxygen_bond_angstrom": 2.219, "share_of_its_oxygens_on_Si": 0.33, "share_of_its_oxygens_on_Hf": 0.78}}, "Si_O_Si_bridges": 40, "oxygens_on_one_Si": 16, "O_O_bonds": 0}, "structure_from_the_learned_potentials": {"cell_angstrom": [10.5, 10.5, 30.0], "elements": "Si O O O O O O Si O Si O O Si O Si Si O O O O O O O Si O Si Si Si O Si O O Si O Si O O O Si Si O O O O O O Si Si O O O O O O Si Si O O O O O Si Si O O O O Si O Si O Si Hf O O Hf O O Hf Hf Hf O O Hf O O Hf O O O O O O Hf Hf O O Hf O O O O O O O O Hf O O Hf O O Hf Hf O O Hf O O O O O O Hf O Hf O O O Hf O O O Hf Hf Hf Hf O O O O O Hf Hf O Ba O Y Ba Ba O O O Y O Ba Ba O Ba O O", "tags": "11101010101011101001100101010110001111101001011000011100110100110100000121111222111222112121221211121112111222122122121122212111121221212121222211111111111111111", "positions_angstrom": [[10.338, 9.452, 14.211], [9.06, 1.981, 10.911], [9.557, 2.336, 19.3], [4.388, 4.452, 6.35], [6.84, 6.52, 10.222], [7.135, 4.186, 6.283], [1.308, 5.094, 13.087], [8.097, 5.47, 6.658], [5.506, 7.783, 12.945], [2.338, 1.19, 6.094], [6.547, 1.582, 10.065], [5.652, 2.505, 7.727], [5.51, 7.471, 9.9], [9.835, 6.747, 11.98], [7.909, 9.534, 16.148], [0.326, 8.301, 8.719], [6.092, 10.394, 12.954], [5.387, 7.601, 8.327], [7.51, 8.94, 7.261], [7.054, 2.777, 12.52], [4.079, 6.786, 10.285], [2.685, 3.723, 8.062], [7.8, 0.941, 7.851], [0.473, 5.547, 11.832], [9.202, 10.196, 5.706], [7.519, 2.515, 11.028], [0.176, 9.542, 6.037], [3.918, 7.928, 13.536], [9.549, 5.746, 5.957], [0.013, 2.766, 10.878], [10.267, 9.334, 12.483], [5.148, 8.707, 6.066], [6.307, 1.23, 8.499], [0.181, 9.492, 7.651], [2.58, 7.317, 10.677], [7.408, 7.323, 20.915], [9.715, 8.42, 9.935], [3.734, 6.75, 14.574], [7.312, 5.19, 9.353], [5.132, 10.328, 6.322], [8.953, 4.973, 14.497], [1.743, 5.409, 6.122], [5.978, 4.854, 8.564], [1.622, 6.026, 10.735], [0.517, 6.892, 7.929], [3.215, 1.965, 10.035], [8.339, 5.027, 15.969], [0.481, 6.482, 6.355], [0.49, 7.967, 5.569], [2.345, 2.781, 5.637], [3.814, 0.568, 5.777], [5.716, 8.89, 10.661], [1.785, 8.382, 9.678], [8.783, 9.718, 14.735], [2.765, 4.144, 6.492], [6.256, 7.944, 6.997], [0.745, 2.6, 9.442], [6.7, 5.191, 15.911], [8.501, 5.274, 8.234], [10.143, 4.354, 11.117], [6.557, 0.323, 5.659], [7.849, 10.387, 6.59], [6.335, 9.02, 12.196], [7.876, 8.471, 12.011], [1.267, 0.123, 5.465], [0.937, 2.267, 12.082], [5.297, 0.058, 7.948], [2.272, 2.344, 8.807], [1.971, 1.234, 7.678], [5.749, 4.013, 7.173], [7.004, 6.656, 6.378], [9.434, 8.278, 11.566], [10.008, 2.188, 24.1], [4.979, 7.379, 19.982], [7.151, 3.952, 20.915], [0.832, 5.828, 20.27], [10.051, 0.087, 20.142], [3.611, 3.937, 24.527], [2.168, 7.435, 23.005], [4.759, 5.685, 24.093], [3.169, 3.727, 19.007], [2.057, 9.497, 18.605], [4.671, 4.281, 20.233], [10.007, 5.687, 24.109], [6.008, 5.686, 22.508], [6.05, 0.435, 24.474], [0.715, 1.892, 20.385], [4.127, 1.913, 19.642], [8.859, 7.438, 24.535], [8.462, 0.257, 17.095], [8.862, 0.444, 24.535], [1.965, 7.428, 20.92], [8.86, 3.936, 24.53], [4.757, 9.183, 24.099], [1.034, 9.134, 20.242], [0.758, 9.18, 22.523], [10.383, 7.683, 19.432], [5.047, 0.493, 14.713], [1.711, 3.855, 20.793], [0.802, 3.939, 24.473], [0.757, 3.23, 16.002], [0.517, 8.186, 14.807], [8.362, 3.507, 16.668], [3.286, 9.184, 22.711], [1.735, 5.156, 18.548], [2.045, 0.43, 20.879], [6.245, 3.294, 16.919], [8.538, 2.188, 22.711], [0.802, 0.437, 24.473], [7.424, 7.437, 23.002], [6.781, 2.174, 18.583], [3.61, 7.435, 24.526], [10.009, 9.187, 24.11], [6.086, 5.769, 20.378], [8.537, 9.189, 22.724], [3.282, 5.686, 22.71], [8.349, 0.626, 19.066], [0.765, 2.186, 22.518], [6.937, 5.948, 18.579], [7.004, 0.587, 20.756], [0.756, 5.69, 22.522], [3.289, 2.184, 22.717], [6.051, 3.942, 24.474], [5.922, 2.444, 20.413], [3.611, 0.433, 24.53], [6.157, 8.97, 20.338], [4.374, 3.86, 17.41], [5.026, 9.823, 18.918], [9.601, 5.311, 19.552], [7.425, 0.438, 23.007], [9.336, 5.832, 16.987], [8.536, 5.688, 22.72], [6.05, 7.432, 24.469], [8.618, 7.079, 18.599], [7.422, 3.939, 23.002], [3.449, 0.363, 18.492], [4.757, 2.186, 24.106], [8.052, 8.063, 16.815], [6.011, 2.192, 22.523], [7.793, 9.088, 19.165], [0.801, 7.438, 24.483], [6.011, 9.182, 22.516], [2.173, 3.935, 23.001], [2.174, 0.434, 23.003], [6.326, 9.693, 15.762], [8.962, 2.128, 14.342], [2.876, 7.96, 12.166], [10.282, 3.818, 17.87], [5.291, 7.381, 16.936], [7.185, 5.49, 12.908], [3.772, 9.427, 14.106], [6.133, 2.075, 15.435], [3.564, 1.721, 13.902], [2.019, 1.634, 15.466], [7.57, 4.063, 10.435], [3.265, 3.613, 12.075], [2.302, 0.14, 11.938], [1.774, 2.184, 18.622], [1.271, 5.98, 15.45], [3.717, 0.665, 16.529], [0.615, 0.371, 14.406]]}, "structure_after_r2SCAN": {"cell_angstrom": [10.5, 10.5, 30.0], "elements": "Si O O O O O O Si O Si O O Si O Si Si O O O O O O O Si O Si Si Si O Si O O Si O Si O O O Si Si O O O O O O Si Si O O O O O O Si Si O O O O O Si Si O O O O Si O Si O Si Hf O O Hf O O Hf Hf Hf O O Hf O O Hf O O O O O O Hf Hf O O Hf O O O O O O O O Hf O O Hf O O Hf Hf O O Hf O O O O O O Hf O Hf O O O Hf O O O Hf Hf Hf Hf O O O O O Hf Hf O Ba O Y Ba Ba O O O Y O Ba Ba O Ba O O", "tags": "11101010101011101001100101010110001111101001011000011100110100110100000121111222111222112121221211121112111222122122121122212111121221212121222211111111111111111", "positions_angstrom": [[10.438, 9.109, 14.06], [9.033, 1.876, 10.878], [9.782, 1.817, 18.972], [4.388, 4.452, 6.35], [6.81, 6.456, 10.23], [7.135, 4.186, 6.283], [1.389, 5.032, 12.916], [8.097, 5.47, 6.658], [5.54, 7.604, 12.803], [2.338, 1.19, 6.094], [6.516, 1.526, 10.065], [5.652, 2.505, 7.727], [5.466, 7.38, 9.882], [9.757, 6.591, 11.86], [7.998, 9.062, 15.903], [0.326, 8.301, 8.719], [6.106, 10.247, 12.866], [5.387, 7.601, 8.327], [7.51, 8.94, 7.261], [7.031, 2.711, 12.478], [4.027, 6.671, 10.171], [2.685, 3.723, 8.062], [7.8, 0.941, 7.851], [0.455, 5.445, 11.72], [9.202, 10.196, 5.706], [7.505, 2.453, 10.996], [0.176, 9.542, 6.037], [3.953, 7.674, 13.404], [9.549, 5.746, 5.957], [0.006, 2.637, 10.849], [10.359, 9.124, 12.344], [5.148, 8.707, 6.066], [6.307, 1.23, 8.499], [0.181, 9.492, 7.651], [2.539, 7.21, 10.587], [7.658, 6.735, 20.501], [9.666, 8.352, 9.856], [3.851, 6.394, 14.336], [7.319, 5.155, 9.351], [5.132, 10.328, 6.322], [9.16, 4.625, 14.206], [1.743, 5.409, 6.122], [5.978, 4.854, 8.564], [1.506, 5.986, 10.561], [0.517, 6.892, 7.929], [3.213, 1.97, 10.035], [8.537, 4.648, 15.666], [0.481, 6.482, 6.355], [0.49, 7.967, 5.569], [2.345, 2.781, 5.637], [3.814, 0.568, 5.777], [5.647, 8.818, 10.607], [1.778, 8.375, 9.658], [8.848, 9.242, 14.493], [2.765, 4.144, 6.492], [6.256, 7.944, 6.997], [0.731, 2.535, 9.41], [6.898, 4.819, 15.574], [8.501, 5.274, 8.234], [10.13, 4.211, 11.091], [6.557, 0.323, 5.659], [7.849, 10.387, 6.59], [6.337, 8.884, 12.102], [7.878, 8.393, 11.885], [1.267, 0.123, 5.465], [0.892, 2.075, 12.053], [5.297, 0.058, 7.948], [2.272, 2.344, 8.807], [1.971, 1.234, 7.678], [5.749, 4.013, 7.173], [7.004, 6.656, 6.378], [9.419, 8.139, 11.468], [10.252, 1.618, 23.718], [5.24, 6.837, 19.55], [7.36, 3.394, 20.547], [1.016, 5.292, 19.941], [10.281, -0.444, 19.797], [3.854, 3.366, 24.145], [2.412, 6.865, 22.623], [5.003, 5.115, 23.711], [3.358, 3.216, 18.669], [2.236, 8.877, 18.222], [4.854, 3.764, 19.903], [10.251, 5.117, 23.727], [6.252, 5.116, 22.126], [6.294, -0.135, 24.092], [0.938, 1.339, 20.006], [4.296, 1.442, 19.345], [9.103, 6.868, 24.153], [8.652, -0.253, 16.831], [9.106, -0.126, 24.153], [2.192, 6.876, 20.542], [9.104, 3.366, 24.148], [5.001, 8.612, 23.717], [1.224, 8.556, 19.861], [1.002, 8.61, 22.141], [10.553, 7.131, 19.099], [5.11, 0.184, 14.663], [1.924, 3.287, 20.418], [1.046, 3.368, 24.091], [0.929, 2.915, 15.734], [0.66, 7.845, 14.602], [8.548, 3.119, 16.344], [3.53, 8.614, 22.329], [1.902, 4.644, 18.226], [2.314, -0.14, 20.442], [6.457, 2.966, 16.696], [8.782, 1.618, 22.329], [1.046, -0.133, 24.091], [7.668, 6.867, 22.62], [6.996, 1.702, 18.266], [3.854, 6.865, 24.144], [10.253, 8.616, 23.728], [6.292, 5.194, 20.006], [8.781, 8.619, 22.342], [3.526, 5.116, 22.328], [8.561, 0.135, 18.765], [1.009, 1.616, 22.136], [7.14, 5.269, 18.206], [7.226, 0.051, 20.414], [1.0, 5.12, 22.14], [3.533, 1.614, 22.335], [6.295, 3.372, 24.092], [6.112, 1.907, 20.068], [3.855, -0.137, 24.148], [6.38, 8.433, 19.996], [4.556, 3.505, 17.109], [5.206, 9.346, 18.688], [9.767, 4.788, 19.282], [7.669, -0.132, 22.625], [9.525, 5.42, 16.718], [8.78, 5.118, 22.338], [6.294, 6.862, 24.087], [8.748, 6.571, 18.342], [7.666, 3.368, 22.62], [3.58, -0.177, 18.331], [5.001, 1.615, 23.724], [8.107, 7.566, 16.538], [6.255, 1.622, 22.141], [8.006, 8.579, 18.857], [1.045, 6.868, 24.101], [6.255, 8.611, 22.134], [2.416, 3.365, 22.619], [2.418, -0.136, 22.62], [6.415, 9.29, 15.583], [9.105, 1.805, 14.016], [2.877, 7.782, 12.087], [10.407, 3.381, 17.581], [5.409, 6.931, 16.676], [7.236, 5.361, 12.858], [3.809, 9.126, 14.061], [6.279, 1.727, 15.264], [3.573, 1.402, 13.903], [2.075, 1.189, 15.499], [7.576, 3.983, 10.376], [3.29, 3.425, 12.263], [2.372, -0.017, 11.874], [1.975, 1.621, 18.213], [1.436, 5.679, 15.341], [3.902, 0.253, 16.426], [0.664, 0.037, 14.335]]}, "run_times": ["melt and quench of 2 cells with the learned potential PET-MAD, 64 runs (161 atoms): 1,936 to 6,638 s each on 4 vCPUs (AMD EPYC, Intel Xeon).", "r²SCAN relaxation, 128 runs (161 atoms): 107 to 960 s each on 16 vCPUs (AMD EPYC, Intel Xeon).", "HSE06 single point, 4 runs (161 atoms): 423 to 945 s each on 16 vCPUs (AMD EPYC, Intel Xeon)."]}